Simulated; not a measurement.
{"formula": "NaLu(SeO4)2", "space_group": "C2/m", "property": "band gap", "method": {"name": "HSE06, without phonons or spin–orbit coupling, but for the values that name the coupling", "program": "dft", "known_error": "In our tests on crystals other than halides to which it gave 4 to 6 eV, HSE06 missed 14 measured band gaps by 0.4 eV on average, nearly always too narrow, and 28 edges of absorption by as much, either way."}, "notes": ["Coordinates of k are in the reciprocal axes of the conventional cell."], "values": {"band_gap_eV": 5.66, "gap_type": "indirect, but nearly direct", "valence_top_at": "zone-boundary point k = (1, 0, 0)", "conduction_bottom_at": "Γ", "least_direct_gap_eV": 5.68, "least_direct_gap_at": "Γ", "band_gap_with_spin_orbit_eV": 5.66}, "structure": {"cell": {"a": 8.664, "b": 5.669, "c": 7.295, "beta": 90.82}, "sites": [["Na", "2a", 0, 0, 0], ["Lu", "2c", 0, 0, 0.5], ["Se", "4i", 0.3568, 0, 0.2563], ["O", "4i", 0.2445, 0, 0.4368], ["O", "4i", 0.2664, 0, 0.0628], ["O", "8j", 0.0313, 0.263, 0.7238]], "relaxed_in": "r²SCAN", "starting_structure": "a calculated one, made by putting other elements into a structure from the Materials Project or the Crystallography Open Database and relaxing it with the learned potential PET-OMat"}, "ground_state": {"method": "r²SCAN", "program": "dft", "energy_above_hull_meV_per_atom": 9, "band_gap_eV": 4.35, "magnetic_order": "none"}, "notes_on_the_results": {"notes": ["Spin–orbit coupling doesn't change the gap in r²SCAN on this structure, and so is taken not to change HSE06's.", "The remaining notes are on the crystal's structure and ground state.", "The crystal lies 9 meV per atom above another structure of this formula, one built by analogy with a form of NaTmS₂O₈, in space group P2_1/m."]}, "run_times": {"this_property": ["HSE06 single point with band energies (12 atoms, 36 k-points, bands at 6 k-points): 9 s on 16 vCPUs (AMD EPYC).", "r²SCAN+SOC single point with band energies (12 atoms, 48 k-points, with a search for the band edges over many further k-points): 18 s on 16 vCPUs (Intel Xeon).", "Together these used 7.2 vCPU-minutes.", "Of these, the runs added for a study of the band edges with spin–orbit coupling (methods run: r²SCAN+SOC) used 4.8 vCPU-minutes.", "A calculation may also rest on runs that weren't added for it."]}}